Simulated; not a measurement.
{"formula": "Ca2Ge", "space_group": "Pnma", "property": "point defect", "of": {"defect": "Mg on Ca's site", "site": ["Ca", "4c", 0.1531, 0.25, 0.5757]}, "method": {"name": "r²SCAN supercell at one k-point, searched from several starting structures in PBEsol, corrected for its size, and set against HSE06's band edges", "program": "VASP 6.6.1, with our DFT code for the band edges and the permittivity, and pydefect 0.10.1 for the correction", "known_error": "This sort of defect wasn't checked systematically, but donors' levels deeper than 0.1 eV were 0.4 eV from measured ones on average, and anion vacancies' 0.6 eV; formation energies were 0.5 eV off for Schottky and Frenkel pairs, nearly all in halides, and a like calculation of neutral oxygen vacancies was 0.8 eV off."}, "caution": "Some of these results are doubtful; see the notes after them.", "values": {"host_band_gap_eV": 0.74, "stable_charges": [0], "transition_levels": [], "formation_energy_with_fermi_level_at_valence_band_top_eV": {"0": 0.19, "-1": 1.17}, "formation_energy_with_fermi_level_in_mid_gap_eV": 0.19, "growth_for_these_energies": {"favours_the_defect": "most", "chemical_potentials_from_elements_at_0_K_eV": {"Mg": -0.48, "Ca": -0.67}, "in_equilibrium_with": ["solid CaMgGe from the Materials Project"]}}, "structure": {"cell": {"a": 7.654, "b": 4.832, "c": 9.015}, "sites": [["Ca", "4c", 0.0188, 0.25, 0.1768], ["Ca", "4c", 0.1531, 0.25, 0.5757], ["Ge", "4c", 0.2536, 0.25, 0.8966]], "relaxed_in": "r²SCAN", "starting_structure": "a calculated one from the Materials Project"}, "ground_state": {"method": "r²SCAN", "program": "our DFT code", "energy_above_hull_meV_per_atom": 0, "magnetic_order": "none"}, "notes_on_the_results": {"notes": ["Charges from +2 to −2 were calculated, in a supercell of 48 atoms whose images lie 11.8 Å apart. There, at one mean-value k-point, away from Γ, VASP relaxed 16 defect structures with PBEsol, and then, with r²SCAN, the best at each charge that the defect held. A relaxation stops, often at its first step in the second functional, once it is predicted to gain under 4 meV more in the first or 8 meV in the second, and that gain is counted. One that runs out of steps may have up to 50 meV left. The size correction (after Kumagai and Oba) uses a static permittivity of 23 to 27 by axis. Of two sites it is on the one that is lowest at a charge of 0, by 0.54 eV in PBEsol. Its other charges were started only there, and on another site its levels may differ.", "Aligned by the mean electrostatic potential, HSE06's valence-band top lies 0.06 eV below r²SCAN's, and its conduction-band bottom 0.08 eV above r²SCAN's, whose gap is 0.60 eV with the supercell's settings. Unless it is said below, a deep level stays put while those edges move, so its depth changes by that edge's shift.", "The defect is neutral at every Fermi level, with no level in the gap. No negative state was found to be stable in the gap (though the crossing (0/−1) lies only 0.24 eV inside the conduction band).", "At a charge of 0, it has 4 Ge at 2.89 to 2.96 Å and 7 Ca at 3.43 to 3.57 Å, where Ca had 4 Ge at 2.99 to 3.07 Å and 7 Ca at 3.54 to 3.63 Å.", "At a charge of −1, where it isn't stable, the last carriers may be the band's own, which only so small a cell holds near the defect. An electron that might trap itself beside it wasn't sought. Only the nearest neighbours are listed, so longer bonds may be left out.", "Another form of this crystal is 1 meV per atom lower, so this one may be unstable to a distortion that this supercell can't hold.", "The remaining notes are on the crystal's structure and ground state.", "At its size, the gap in r²SCAN is typically 20 to 40% too narrow, by our tests, and can be under half the real one."]}, "run_times": {"this_property": ["Our DFT code, r²SCAN single point (12 atoms, 45 k-points): 9 s on 4 vCPUs (AMD EPYC).", "Our DFT code, HSE06 single point with band energies (12 atoms, 54 k-points, bands at 3 k-points): 2.9 min on 16 vCPUs (AMD EPYC).", "Our DFT code, r²SCAN single point with band energies (12 atoms, 72 k-points, bands at 4 k-points): 10 s on 4 vCPUs (AMD EPYC).", "Our DFT code, r²SCAN DFPT Γ-point phonons, permittivity and Born charges with their ground state (12 atoms, 120 k-points, further k-points of its own for the field's response): 1.8 min on 16 vCPUs (AMD EPYC).", "pydefect, finite-size charge corrections, 13 runs: 1 to 2 s each on 4 vCPUs (AMD EPYC), summing to 23 s.", "Its runs, timed or not, include those on the perfect crystal, and any on an element, but not those behind its hull of competing phases."]}}